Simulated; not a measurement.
{"formula": "KLiReBr6", "space_group": "P-31c", "property": "refractive index and optical absorption", "method": {"name": "r²SCAN+rVV10 by independent particles, moved to HSE06's gap, without excitons, local fields, phonons or spin–orbit coupling", "program": "dft", "known_error": "We have no test on magnets, and in our tests on 54 other crystals with direct gaps over 1.2 eV, it missed the refractive index measured below the gap by 3% on average."}, "notes": ["In a magnet one shift for all transitions is crude, and those within an ion's own shell, which colour many such crystals, are missing. If p, d or f levels of Re form a band edge, spin–orbit coupling mixes them, which can brighten a weak or forbidden transition, though not one that parity forbids.", "Spin–orbit coupling, which is left out, may change the gap and this spectrum.", "The onsets share the error of HSE06's gap. In our one test on a magnet of a 4d or 5d metal HSE06's gap was about 2 eV wider than the measured one, and in 44 magnetic insulators of 3d metals it missed by 0.7 eV on average.", "The remaining notes are on the crystal's structure and ground state.", "Without a U, the gap in r²SCAN+rVV10 of a compound with moments on an open d shell can be several times too narrow.", "With spin–orbit coupling a gap in r²SCAN+rVV10 is usually too narrow, so it needn't be nearer the real one than the gap without.", "The magnetic orders were compared without spin–orbit coupling, which is strong on Re, and can change which is lowest.", "r²SCAN+rVV10 can choose the wrong magnetic order, or give one to a crystal that really has none."], "caution": "Some of these results are doubtful; see the notes after them.", "structure": {"cell": {"a": 6.773, "c": 13.948}, "sites": [["K", "2b", 0, 0, 0], ["Li", "2c", "1/3", "2/3", 0.25], ["Re", "2d", "2/3", "1/3", 0.25], ["Br", "12i", 0.0195, 0.376, 0.6451]], "relaxed_in": "r²SCAN+rVV10", "starting_structure": "a calculated one from the Alexandria database"}, "values": {"refractive_index_at_long_wavelengths": 1.93, "electronic_permittivity": 3.72, "refractive_index_at_589_nm": 2.01, "refractive_index_at_589_nm_by_polarisation": {"across c": 2.03, "along c": 1.99}, "birefringence_at_long_wavelengths": 0.025, "birefringence_at_589_nm": 0.04, "abbe_number": 13, "onset_of_direct_absorption_at_1_per_μm_eV": 2.96, "onset_above_band_gap_eV": 0.1, "onset_of_direct_absorption_at_10_per_μm_eV": 3.1, "direct_absorption_at_589_nm_per_μm": 0, "efficiency_of_an_ideal_solar_cell_0.5_μm_thick_by_direct_absorption_percent": 3.9}, "ground_state": {"method": "r²SCAN+rVV10", "program": "dft", "energy_above_hull_meV_per_atom": 49, "magnetic_order": "antiferromagnetic"}, "notes_on_the_results": {"notes": ["Every transition is moved up by 0.98 eV, which makes the least direct gap 2.89 eV, as in HSE06. The band gap in HSE06 is 2.87 eV, and without phonons nothing is absorbed between the two.", "The transition across r²SCAN+rVV10's least direct gap is forbidden or nearly so: its Kane energy 2|p|²/m is under 0.01 eV. The first transition at that point whose mean Kane energy is 1 eV or more lies 1.03 eV higher.", "The polarisations' onsets lie close together: their spread, from where one reaches 1 per μm to where all do, is 0.02 eV.", "Up to 10 eV, the mean ε₂, smoothed by 0.1 eV, has 6 peaks, of which the lowest in energy and the most prominent are 0.86 at 3.1 eV, 3.8 at 4.4 eV, 3.1 at 5.6 eV and 4.1 at 7.5 eV.", "Sunlight (AM1.5G) offers 2.6 mA/cm² above the band gap of 2.87 eV, of which a film 500 nm thick on a mirror, with no reflection at its front, absorbs 1.6. With only the radiative loss of a perfect absorber with that gap, a film's efficiency would be 3.9%.", "The order of its spins splits polarisations that the given structure makes alike, so the spread of the onsets is unsure, and the birefringence may owe something to that order.", "The remaining notes are on the crystal's structure and ground state.", "The ground state's band edges weren't searched for again with spin–orbit coupling, so its gap with that may be too wide."]}, "run_times": {"this_property": ["HSE06 single point with band energies (36 atoms, 6 k-points, bands at 6 k-points, spin-polarised): 2.2 min on 32 vCPUs (Intel Xeon).", "r²SCAN+rVV10 single point with independent-particle optics (36 atoms, 54 k-points, 350 bands, k·p interpolation between the k-points, spin-polarised): 7.4 min on 16 vCPUs (Intel Xeon).", "r²SCAN+rVV10 single point with independent-particle optics (36 atoms, 54 k-points, 1 k-point for the optics, 88 empty bands, spin-polarised): 2.1 min on 16 vCPUs (Intel Xeon).", "Together these used 3.7 vCPU-hours."]}}